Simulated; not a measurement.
{"material": "Cmcm TiSi₂(001) on C2/m NbAs₂(20-1)", "family": "joints between two conductors", "design": {"substrate": "NbAs2", "film": "TiSi2 Cmcm", "fit": 1}, "method": "One abrupt interface between two stoichiometric slabs in vacuum, at 0 K, with the film strained to the substrate. Indices are on the axes of each space group's standard setting. Each crystal was relaxed beforehand in r²SCAN+rVV10 in VASP. The learned potential PET-MAD ranked its faces and endings, and with D3 chose the arrangement, and but for magnetic metals and some other magnets set the film's thinning and inner displacements and each slab's far face, which DFT holds as they are. r²SCAN+rVV10 in our DFT code (PAW, 480 eV, dipole correction) relaxed up to 6 Å on each side of the interface, and the same atoms of each slab alone, for up to three pairs of endings. The values are those of the pair with the highest work of separation less the cost of its two cuts, which is the potential's less what the bare slabs gain in DFT.", "check_against_measurements": {"summary": "The works were compared with published values for 30 pairs. The 6 pairs of solid elements, whose values rest on estimated surface energies, were 0.27 J/m² off (root mean square), but the 24 of a metal on a carbide, nitride or boride, mostly measured as liquid drops and then raised by 28% (the median by which the solid metals' calculated surface energies exceed their liquids' measured surface tensions), were 1.3 J/m² too high on average, and their differences hardly beat predicting none (1.15 against 1.26 J/m²). The work functions of 41 faces, nearly all of elements, were 0.31 eV off, and 0.11 eV too low on average. Works between other compounds, and the distance, are unchecked. About a fifth of the library was added after this comparison: most of its magnets, ordered alloys and semimetals, every crystal of over 24 atoms, and those with Pr, Nd or a noble gas.", "properties": {"work of separation": {"bar": "missed, with an error in a change of 1.18 J/m², against a bar of 0.45 and 1.44 for predicting no change", "least_change_taken_as_resolved": "1.45 J/m²"}, "contact potential": {"bar": "missed, with an error in a change of 0.41 eV, against a bar of 0.30 and 0.82 for predicting no change", "least_change_taken_as_resolved": "0.45 eV"}}}, "warnings": ["Nothing tests how far the two crystals would react in time, or whether this interface could be grown. Other faces, endings or oxygen contents can give very different values."], "caution": "Some of these results are doubtful; see the notes after them.", "substrate": {"formula": "NbAs2", "space_group": "C2/m", "lattice_lengths_A": [9.362, 3.405, 7.82], "face": "(20-1)", "cells_in_the_ending": 1, "outer_planes_before_relaxing": "As₂, Nb at 0.8 Å, Nb at 1.9 Å, As₂ at 2.6 Å", "on_the_relaxed_bare_face": "each element's outermost atom lies at a depth of 0.0 Å for As and 0.8 Å for Nb", "bare_work_function_eV": 5.05}, "film": {"formula": "TiSi2", "space_group": "Cmcm", "lattice_lengths_A": [3.522, 13.501, 3.563], "face": "(001)", "cells_in_the_ending": 1, "outer_planes_before_relaxing": "TiSi₂, TiSi₂ at 1.8 Å", "on_the_relaxed_bare_face": "each element's outermost atom lies at a depth of 0.0 Å for Si and 0.2 Å for Ti", "note": "The lattice lengths are the unstrained crystal's, and the bare levels the strained film's.", "bare_work_function_eV": 4.5}, "fit": "2 cells of TiSi₂(001) on 2 of NbAs₂(20-1), with [110] along [010], in 46.7 Å² and 78 atoms; the film is strained by +0.6% and −2.4% in the plane and +0.4% along its normal", "values": {"work_of_separation_J_per_m2": 2.26, "shortest_distance_across_A": 2.43, "contact_potential_eV": -0.55}, "standard_errors": {}, "definitions": {"work_of_separation_J_per_m2": "The energy to part the interface into two relaxed slabs, with the film still strained.", "shortest_distance_across_A": "The shortest distance between an atom of the substrate and one of the film.", "contact_potential_eV": "The film's work function less the substrate's, on the bare faces that join."}, "search": ["the learned potential PET-MAD, with D3's dispersion, relaxed 32 placings, and has a work of separation of 2.78 J/m² for this one", "NbAs₂ ends, before relaxing and in one cell of its face, in As₂, Nb at 0.8 Å, Nb at 1.9 Å, As₂ at 2.6 Å", "TiSi₂ ends, before relaxing and in one cell of its face, in TiSi₂, TiSi₂ at 1.8 Å"], "other_endings": [], "bonding": "shortest distance across 2.43 Å (Ti–As, the film's atom first); contacts within 1.17 times their covalent radii and 0.7 Å of both atoms' shortest: Ti–As 4.3 per nm² at 2.43–2.47 Å, Si–As 4.3 per nm² at 2.43–2.44 Å, Si–Nb 4.3 per nm² at 2.79–2.86 Å", "structure": {"cell_A": [[-6.809, 0.0, 0.0], [-1.702, -6.859, 0.0], [0.0, 0.0, 38.4]], "symbols": "As As Nb Nb As As As As Nb Nb As As As As Nb Nb As As As As Nb Nb As As As As Nb Nb As As As As Nb Nb As As Ti Si Si Ti Si Si Ti Si Si Ti Si Si Ti Si Si Ti Si Si Ti Si Si Ti Si Si Ti Si Si Ti Si Si Ti Si Si Ti Si Si Ti Si Si Ti Si Si", "substrate_atoms": 36, "positions_from_the_learned_potential_A": [[-5.1, -0.67, 6.84], [-5.1, -4.48, 7.03], [-3.4, -2.57, 7.63], [-5.11, -6.58, 8.72], [-3.4, -4.62, 9.29], [-5.1, -1.72, 9.54], [-3.4, -0.01, 11.43], [-3.4, -3.94, 11.65], [-5.11, -1.98, 12.25], [-3.4, -6.01, 13.35], [-5.11, -4.05, 13.95], [-3.4, -1.12, 14.15], [-3.4, -6.21, 16.13], [-5.09, -3.38, 16.3], [-3.37, -1.39, 16.83], [-5.14, -5.43, 18.12], [-3.39, -3.41, 18.65], [-5.11, -0.66, 18.6], [-1.7, -0.67, 6.84], [-1.7, -4.48, 7.03], [-6.81, -2.57, 7.63], [-1.7, -6.58, 8.72], [-6.81, -4.62, 9.29], [-1.7, -1.72, 9.54], [-6.81, -0.01, 11.43], [-6.81, -3.94, 11.65], [-1.7, -1.98, 12.25], [-6.81, -6.01, 13.35], [-1.7, -4.05, 13.95], [-6.81, -1.14, 14.12], [-6.8, -6.24, 16.1], [-1.72, -3.38, 16.27], [-6.82, -1.38, 16.77], [-1.67, -5.39, 18.12], [-6.81, -3.36, 18.51], [-1.65, -0.55, 18.75], [-5.45, -0.22, 31.38], [-4.83, -5.85, 31.56], [-1.86, -4.87, 31.42], [-3.73, -4.34, 29.67], [-6.2, -5.5, 29.66], [-2.24, -6.58, 29.7], [-5.47, -0.22, 27.87], [-4.67, -5.92, 27.89], [-1.83, -4.86, 27.89], [-3.71, -4.35, 26.13], [-6.2, -5.51, 26.13], [-2.24, -6.57, 26.13], [-5.46, -0.22, 24.37], [-4.66, -5.93, 24.38], [-1.83, -4.85, 24.36], [-3.72, -4.35, 22.65], [-6.16, -5.48, 22.62], [-2.25, -6.56, 22.56], [-5.4, -0.17, 20.94], [-4.73, -5.8, 20.74], [-1.91, -4.91, 20.81], [-6.3, -3.65, 31.38], [-3.98, -2.42, 31.56], [-1.01, -1.44, 31.42], [-2.88, -0.91, 29.67], [-5.34, -2.08, 29.66], [-1.39, -3.15, 29.7], [-6.33, -3.65, 27.87], [-3.81, -2.49, 27.89], [-0.98, -1.43, 27.89], [-2.86, -0.92, 26.13], [-5.35, -2.08, 26.13], [-1.39, -3.14, 26.13], [-6.32, -3.64, 24.38], [-3.82, -2.49, 24.37], [-0.99, -1.43, 24.35], [-2.87, -0.92, 22.61], [-5.34, -2.08, 22.62], [-1.42, -3.17, 22.52], [-6.27, -3.67, 20.89], [-3.87, -2.46, 20.79], [-0.96, -1.42, 20.87]], "relaxed_positions_A": [[-5.1, -0.67, 6.84], [-5.1, -4.48, 7.03], [-3.4, -2.57, 7.63], [-5.11, -6.58, 8.72], [-3.4, -4.62, 9.29], [-5.1, -1.72, 9.54], [-3.4, -0.01, 11.43], [-3.4, -3.94, 11.65], [-5.11, -1.98, 12.25], [-3.4, -6.01, 13.35], [-5.11, -4.05, 13.95], [-3.41, -1.12, 14.16], [-3.4, -6.23, 16.11], [-5.1, -3.39, 16.32], [-3.38, -1.4, 16.87], [-5.12, -5.43, 18.09], [-3.4, -3.42, 18.68], [-5.11, -0.63, 18.65], [-1.7, -0.67, 6.84], [-1.7, -4.48, 7.03], [-6.81, -2.57, 7.63], [-1.7, -6.58, 8.72], [-6.81, -4.62, 9.29], [-1.7, -1.72, 9.54], [-6.81, -0.01, 11.43], [-6.81, -3.94, 11.65], [-1.7, -1.98, 12.25], [-6.81, -6.01, 13.35], [-1.7, -4.05, 13.95], [-6.81, -1.13, 14.14], [-6.79, -6.26, 16.1], [-1.71, -3.39, 16.3], [-6.81, -1.38, 16.81], [-1.67, -5.4, 18.08], [-6.8, -3.38, 18.56], [-1.65, -0.55, 18.75], [-5.44, -0.22, 31.5], [-4.82, -5.86, 31.68], [-1.85, -4.88, 31.53], [-3.72, -4.35, 29.78], [-6.18, -5.51, 29.78], [-2.23, -6.58, 29.82], [-5.46, -0.22, 27.99], [-4.65, -5.93, 28.01], [-1.82, -4.86, 28.01], [-3.7, -4.36, 26.25], [-6.19, -5.52, 26.25], [-2.23, -6.57, 26.25], [-5.46, -0.23, 24.46], [-4.66, -5.93, 24.48], [-1.82, -4.86, 24.45], [-3.72, -4.35, 22.72], [-6.14, -5.5, 22.7], [-2.25, -6.58, 22.64], [-5.39, -0.18, 21.02], [-4.71, -5.81, 20.83], [-1.88, -4.92, 20.89], [-6.29, -3.65, 31.5], [-3.97, -2.43, 31.68], [-1.0, -1.45, 31.53], [-2.87, -0.92, 29.78], [-5.33, -2.08, 29.78], [-1.38, -3.15, 29.82], [-6.31, -3.65, 27.99], [-3.8, -2.5, 28.01], [-0.97, -1.44, 28.01], [-2.85, -0.93, 26.25], [-5.34, -2.09, 26.25], [-1.37, -3.14, 26.25], [-6.31, -3.65, 24.46], [-3.82, -2.49, 24.47], [-0.98, -1.44, 24.44], [-2.87, -0.92, 22.69], [-5.31, -2.1, 22.68], [-1.41, -3.18, 22.58], [-6.26, -3.68, 20.95], [-3.83, -2.47, 20.87], [-0.95, -1.44, 20.92]], "largest_force_eV_per_A": 0.06}, "notes_on_the_results": {"warnings": ["NbAs₂ has few states at its Fermi level, which its faces, strain or doping can therefore move, and it's calculated without spin–orbit coupling."]}, "run_times": ["structure search with the learned potential PET-MAD and D3 (78 atoms): 156 s on 16 vCPUs (AMD EPYC).", "r²SCAN+rVV10 relaxation of a slab in our DFT code, 3 runs (36 to 78 atoms): 36 to 123 s each on 16 vCPUs (AMD EPYC).", "r²SCAN+rVV10 single point of a slab in our DFT code (78 atoms): 165 s on 60 vCPUs (AMD EPYC).", "r²SCAN+rVV10 single point of a slab in our DFT code, 2 runs (36 to 42 atoms): 77 to 100 s each on 16 vCPUs (AMD EPYC)."]}